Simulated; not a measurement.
{"formula": "Sr(BrO3)2·H2O", "space_group": "C2/c", "property": "infrared spectrum", "method": {"name": "r²SCAN, from the harmonic vibrations at Γ and the Born charges", "program": "dft", "known_error": "In our tests of r²SCAN on 200 measured infrared and Raman lines of 41 crystals, half of the frequencies were within 1.6% and nine in ten within 7%, soft ones worst, but no intensity was compared with a measurement."}, "notes": ["By symmetry, the optical modes are 17Ag + 19Bg, seen in Raman spectra alone; and 16Au + 17Bu, seen in infrared spectra alone.", "Only a few kinds of bond are examined in naming a mode's motion, so it may also stretch others.", "The lines are at their harmonic, transverse frequencies. Stability away from Γ wasn't calculated. Intensities are areas, averaged over directions and for a mole of the formula as it's written. A relative one has the largest as 100, and is null where symmetry forbids the line. Brackets give the direction of the field that is absorbed. Only the main shares of the kinetic energy are given.", "Harmonic stretches of bonds to H lie several per cent above the real ones.", "The remaining notes are on the crystal's structure and ground state.", "The gap in r²SCAN is typically 20 to 30% too narrow, by our tests."], "caution": "Some of these results are doubtful; see the notes after them.", "structure": {"cell": {"a": 12.748, "b": 7.612, "c": 8.877, "beta": 132.76}, "sites": [["Sr", "4e", 0, 0.1512, 0.25], ["H", "8f", 0.0331, 0.2511, 0.8645], ["Br", "8f", 0.1931, 0.4748, 0.6978], ["O", "4e", 0, 0.8224, 0.25], ["O", "8f", 0.0953, 0.3407, 0.1051], ["O", "8f", 0.1415, 0.0456, 0.6217], ["O", "8f", 0.1893, 0.4121, 0.5143]], "relaxed_in": "r²SCAN", "starting_structure": "a calculated one from the Materials Project"}, "values": {"infrared_active_lines": 33, "strongest_line_cm-1": 3639, "its_intensity_km_per_mol": 1408, "total_intensity_km_per_mol": 5942, "highest_polar_longitudinal_frequency_cm-1": 3659, "lines": [{"frequency_cm-1": 19, "symmetry": "Bg", "relative_intensity": null, "raman_active": true, "kinetic_energy": "O 77%", "motion": "shifts H₂O groups"}, {"frequency_cm-1": 59, "symmetry": "Bu (⊥ b)", "relative_intensity": 0, "raman_active": false, "kinetic_energy": "O 85%"}, {"frequency_cm-1": 67, "symmetry": "Bg", "relative_intensity": null, "raman_active": true, "kinetic_energy": "Sr 54%, O 25%, Br 21%"}, {"frequency_cm-1": 71, "symmetry": "Ag", "relative_intensity": null, "raman_active": true, "kinetic_energy": "O 35%, Br 35%, Sr 30%", "motion": "shifts BrO₃ groups"}, {"frequency_cm-1": 72, "symmetry": "Au (∥ b)", "relative_intensity": 0, "raman_active": false, "kinetic_energy": "Br 51%, O 47%", "motion": "shifts BrO₃ groups"}, {"frequency_cm-1": 75, "symmetry": "Bg", "relative_intensity": null, "raman_active": true, "kinetic_energy": "Sr 72%"}, {"frequency_cm-1": 80, "symmetry": "Bu (⊥ b)", "relative_intensity": 11, "raman_active": false, "kinetic_energy": "Sr 60%, O 33%"}, {"frequency_cm-1": 94, "symmetry": "Ag", "relative_intensity": null, "raman_active": true, "kinetic_energy": "Br 38%, Sr 37%, O 24%", "motion": "shifts BrO₃ groups"}, {"frequency_cm-1": 104, "symmetry": "Bu (⊥ b)", "relative_intensity": 0, "raman_active": false, "kinetic_energy": "Br 50%, O 36%", "motion": "shifts BrO₃ groups"}, {"frequency_cm-1": 109, "symmetry": "Au (∥ b)", "relative_intensity": 6, "raman_active": false, "kinetic_energy": "Sr 50%, Br 30%, O 20%"}, {"frequency_cm-1": 113, "symmetry": "Ag", "relative_intensity": null, "raman_active": true, "kinetic_energy": "Br 54%, O 30%, Sr 16%", "motion": "shifts BrO₃ groups"}, {"frequency_cm-1": 116, "symmetry": "Ag", "relative_intensity": null, "raman_active": true, "kinetic_energy": "Br 65%, O 33%", "motion": "shifts BrO₃ groups"}, {"frequency_cm-1": 121, "symmetry": "Bg", "relative_intensity": null, "raman_active": true, "kinetic_energy": "Br 55%, O 42%", "motion": "shifts BrO₃ groups"}, {"frequency_cm-1": 121, "symmetry": "Bu (⊥ b)", "relative_intensity": 1, "raman_active": false, "kinetic_energy": "O 79%", "motion": "turns BrO₃ groups"}, {"frequency_cm-1": 122, "symmetry": "Au (∥ b)", "relative_intensity": 2, "raman_active": false, "kinetic_energy": "Br 58%, O 31%", "motion": "shifts BrO₃ groups"}, {"frequency_cm-1": 133, "symmetry": "Bg", "relative_intensity": null, "raman_active": true, "kinetic_energy": "Br 61%, O 32%", "motion": "shifts BrO₃ groups"}, {"frequency_cm-1": 146, "symmetry": "Bu (⊥ b)", "relative_intensity": 6, "raman_active": false, "kinetic_energy": "Sr 60%, Br 25%, O 15%"}, {"frequency_cm-1": 147, "symmetry": "Bg", "relative_intensity": null, "raman_active": true, "kinetic_energy": "Br 40%, O 36%, Sr 23%"}, {"frequency_cm-1": 147, "symmetry": "Au (∥ b)", "relative_intensity": 0, "raman_active": false, "kinetic_energy": "O 98%", "motion": "turns BrO₃ groups"}, {"frequency_cm-1": 155, "symmetry": "Bg", "relative_intensity": null, "raman_active": true, "kinetic_energy": "O 87%", "motion": "turns BrO₃ groups"}, {"frequency_cm-1": 168, "symmetry": "Ag", "relative_intensity": null, "raman_active": true, "kinetic_energy": "O 91%", "motion": "turns BrO₃ groups"}, {"frequency_cm-1": 170, "symmetry": "Bu (⊥ b)", "relative_intensity": 4, "raman_active": false, "kinetic_energy": "O 91%", "motion": "turns BrO₃ groups"}, {"frequency_cm-1": 172, "symmetry": "Au (∥ b)", "relative_intensity": 0, "raman_active": false, "kinetic_energy": "O 88%", "motion": "turns BrO₃ groups"}, {"frequency_cm-1": 172, "symmetry": "Bg", "relative_intensity": null, "raman_active": true, "kinetic_energy": "O 78%, Sr 18%"}, {"frequency_cm-1": 175, "symmetry": "Ag", "relative_intensity": null, "raman_active": true, "kinetic_energy": "O 94%", "motion": "turns BrO₃ groups"}, {"frequency_cm-1": 190, "symmetry": "Bu (⊥ b)", "relative_intensity": 1, "raman_active": false, "kinetic_energy": "O 91%", "motion": "turns BrO₃ groups"}, {"frequency_cm-1": 193, "symmetry": "Au (∥ b)", "relative_intensity": 0, "raman_active": false, "kinetic_energy": "O 86%", "motion": "turns BrO₃ groups"}, {"frequency_cm-1": 193, "symmetry": "Bg", "relative_intensity": null, "raman_active": true, "kinetic_energy": "O 98%", "motion": "turns BrO₃ groups"}, {"frequency_cm-1": 202, "symmetry": "Ag", "relative_intensity": null, "raman_active": true, "kinetic_energy": "O 93%", "motion": "turns BrO₃ groups"}, {"frequency_cm-1": 257, "symmetry": "Bu (⊥ b)", "relative_intensity": 3, "raman_active": false, "kinetic_energy": "O 87%", "motion": "shifts H₂O groups"}, {"frequency_cm-1": 259, "symmetry": "Bg", "relative_intensity": null, "raman_active": true, "kinetic_energy": "O 83%", "motion": "shifts H₂O groups"}, {"frequency_cm-1": 284, "symmetry": "Au (∥ b)", "relative_intensity": 3, "raman_active": false, "kinetic_energy": "O 78%", "motion": "shifts H₂O groups"}, {"frequency_cm-1": 291, "symmetry": "Ag", "relative_intensity": null, "raman_active": true, "kinetic_energy": "O 77%", "motion": "shifts H₂O groups"}, {"frequency_cm-1": 357, "symmetry": "Bu (⊥ b)", "relative_intensity": 11, "raman_active": false, "kinetic_energy": "O 85%", "motion": "bends BrO₃ groups"}, {"frequency_cm-1": 359, "symmetry": "Au (∥ b)", "relative_intensity": 7, "raman_active": false, "kinetic_energy": "O 88%", "motion": "bends BrO₃ groups"}, {"frequency_cm-1": 362, "symmetry": "Bg", "relative_intensity": null, "raman_active": true, "kinetic_energy": "O 83%", "motion": "bends BrO₃ groups"}, {"frequency_cm-1": 362, "symmetry": "Ag", "relative_intensity": null, "raman_active": true, "kinetic_energy": "O 87%", "motion": "bends BrO₃ groups"}, {"frequency_cm-1": 382, "symmetry": "Bu (⊥ b)", "relative_intensity": 1, "raman_active": false, "kinetic_energy": "O 90%", "motion": "bends BrO₃ groups"}, {"frequency_cm-1": 382, "symmetry": "Bg", "relative_intensity": null, "raman_active": true, "kinetic_energy": "O 93%", "motion": "bends BrO₃ groups"}, {"frequency_cm-1": 386, "symmetry": "Ag", "relative_intensity": null, "raman_active": true, "kinetic_energy": "O 91%", "motion": "bends BrO₃ groups"}, {"frequency_cm-1": 393, "symmetry": "Au (∥ b)", "relative_intensity": 2, "raman_active": false, "kinetic_energy": "O 91%", "motion": "bends BrO₃ groups"}, {"frequency_cm-1": 423, "symmetry": "Bg", "relative_intensity": null, "raman_active": true, "kinetic_energy": "O 68%, H 18%", "motion": "bends BrO₃ groups"}, {"frequency_cm-1": 434, "symmetry": "Ag", "relative_intensity": null, "raman_active": true, "kinetic_energy": "O 79%, Br 20%", "motion": "bends BrO₃ groups"}, {"frequency_cm-1": 438, "symmetry": "Au (∥ b)", "relative_intensity": 3, "raman_active": false, "kinetic_energy": "O 80%, Br 20%", "motion": "bends BrO₃ groups"}, {"frequency_cm-1": 440, "symmetry": "Bu (⊥ b)", "relative_intensity": 8, "raman_active": false, "kinetic_energy": "O 75%, Br 22%", "motion": "bends BrO₃ groups"}, {"frequency_cm-1": 492, "symmetry": "Bu (⊥ b)", "relative_intensity": 22, "raman_active": false, "kinetic_energy": "H 89%", "motion": "turns H₂O groups"}, {"frequency_cm-1": 534, "symmetry": "Bg", "relative_intensity": null, "raman_active": true, "kinetic_energy": "H 72%, O 22%", "motion": "turns H₂O groups"}, {"frequency_cm-1": 599, "symmetry": "Bu (⊥ b)", "relative_intensity": 19, "raman_active": false, "kinetic_energy": "H 91%", "motion": "turns H₂O groups"}, {"frequency_cm-1": 602, "symmetry": "Bg", "relative_intensity": null, "raman_active": true, "kinetic_energy": "H 90%", "motion": "turns H₂O groups"}, {"frequency_cm-1": 637, "symmetry": "Au (∥ b)", "relative_intensity": 0, "raman_active": false, "kinetic_energy": "H 95%", "motion": "turns H₂O groups"}, {"frequency_cm-1": 645, "symmetry": "Ag", "relative_intensity": null, "raman_active": true, "kinetic_energy": "H 96%", "motion": "turns H₂O groups"}, {"frequency_cm-1": 742, "symmetry": "Ag", "relative_intensity": null, "raman_active": true, "kinetic_energy": "O 82%, Br 17%", "motion": "stretches Br–O antisymmetrically"}, {"frequency_cm-1": 759, "symmetry": "Bu (⊥ b)", "relative_intensity": 45, "raman_active": false, "kinetic_energy": "O 78%, Br 20%", "motion": "stretches Br–O antisymmetrically"}, {"frequency_cm-1": 760, "symmetry": "Au (∥ b)", "relative_intensity": 37, "raman_active": false, "kinetic_energy": "O 80%, Br 19%", "motion": "stretches Br–O antisymmetrically"}, {"frequency_cm-1": 764, "symmetry": "Bg", "relative_intensity": null, "raman_active": true, "kinetic_energy": "O 80%, Br 18%", "motion": "stretches Br–O antisymmetrically"}, {"frequency_cm-1": 771, "symmetry": "Bu (⊥ b)", "relative_intensity": 53, "raman_active": false, "kinetic_energy": "O 83%, Br 17%", "motion": "stretches Br–O"}, {"frequency_cm-1": 782, "symmetry": "Ag", "relative_intensity": null, "raman_active": true, "kinetic_energy": "O 83%, Br 16%", "motion": "stretches Br–O"}, {"frequency_cm-1": 791, "symmetry": "Au (∥ b)", "relative_intensity": 2, "raman_active": false, "kinetic_energy": "O 80%, Br 18%", "motion": "stretches Br–O"}, {"frequency_cm-1": 805, "symmetry": "Bg", "relative_intensity": null, "raman_active": true, "kinetic_energy": "O 82%, Br 17%", "motion": "stretches Br–O"}, {"frequency_cm-1": 830, "symmetry": "Au (∥ b)", "relative_intensity": 3, "raman_active": false, "kinetic_energy": "O 88%", "motion": "stretches Br–O"}, {"frequency_cm-1": 836, "symmetry": "Bu (⊥ b)", "relative_intensity": 22, "raman_active": false, "kinetic_energy": "O 86%", "motion": "stretches Br–O"}, {"frequency_cm-1": 844, "symmetry": "Ag", "relative_intensity": null, "raman_active": true, "kinetic_energy": "O 86%", "motion": "stretches Br–O"}, {"frequency_cm-1": 855, "symmetry": "Bg", "relative_intensity": null, "raman_active": true, "kinetic_energy": "O 83%, Br 16%", "motion": "stretches Br–O"}, {"frequency_cm-1": 1608, "symmetry": "Ag", "relative_intensity": null, "raman_active": true, "kinetic_energy": "H 93%", "motion": "bends H₂O groups"}, {"frequency_cm-1": 1611, "symmetry": "Au (∥ b)", "relative_intensity": 4, "raman_active": false, "kinetic_energy": "H 93%", "motion": "bends H₂O groups"}, {"frequency_cm-1": 3571, "symmetry": "Ag", "relative_intensity": null, "raman_active": true, "kinetic_energy": "H 96%", "motion": "stretches O–H symmetrically"}, {"frequency_cm-1": 3573, "symmetry": "Au (∥ b)", "relative_intensity": 44, "raman_active": false, "kinetic_energy": "H 96%", "motion": "stretches O–H symmetrically"}, {"frequency_cm-1": 3639, "symmetry": "Bu (⊥ b)", "relative_intensity": 100, "raman_active": false, "kinetic_energy": "H 92%", "motion": "stretches O–H antisymmetrically"}, {"frequency_cm-1": 3641, "symmetry": "Bg", "relative_intensity": null, "raman_active": true, "kinetic_energy": "H 92%", "motion": "stretches O–H antisymmetrically"}]}, "ground_state": {"method": "r²SCAN", "program": "dft", "energy_above_hull_meV_per_atom": 89, "magnetic_order": "none"}, "notes_on_the_results": {"notes": ["The Born charges, as means over directions and each element's atoms, are 2.78 for Sr, 0.55 for H, 2.64 for Br and −1.31 for O. A line's dipole needn't follow from the mean Born charges, since their principal values run from 0.25 to 1.01 for H, from 1.50 to 3.30 for Br and from −2.24 to −0.72 for O.", "The lowest vibration at Γ, at 19 cm⁻¹, is too near zero to tell whether the crystal would distort."]}, "run_times": {"this_property": ["r²SCAN DFPT Γ-point phonons, permittivity and Born charges with their ground state (24 atoms, 3×3×3 k-mesh, further k-points of its own for the field's response): 44 s on 16 vCPUs (Intel Xeon)."]}}